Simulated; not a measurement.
{"formula": "CuAgAu4", "space_group": "Cmmm", "property": "orbital make-up of the electronic states", "method": {"name": "r²SCAN, with Löwdin's projections of the states", "program": "our DFT code", "known_error": "In our tests on 61 crystals, our DFT code and VASP agreed within 0.05 eV on a centre and 1 point on a share nine times in ten, but another choice of orbitals often changes a share by 10 to 60% of itself, and typically moves a centre by 0.1 eV, or by 0.3 for an early metal's d and 0.7 for a metal's p."}, "notes": ["Our DFT code projects the states on free atoms' orbitals, made orthogonal by Löwdin's method, and our own script averages over energy, so counts and shares are approximate.", "A shell's centre is the mean energy of the middle 80% of its filled states, over all its element's atoms, and its marks are the means around their 10% and 90% points. Its count includes its share of the bonds, so a formally empty shell has one too.", "Energies are from the Fermi level, and states are counted down to −12 eV. A shell may have gaps between its marks, so its centre is a mean and needn't be a level. Weight in a distant band can pull a mark far out, and the centre too.", "Densities of states are of both spins, and are converged to about 5%, except beside narrow peaks and in dips. Those at the Fermi level are averaged over about 0.1 eV, so beside a steep edge they take in its tail.", "These states are calculated without spin–orbit coupling, which would split Au 5d."], "caution": "Some of these results are doubtful; see the notes after them.", "structure": {"cell": {"a": 4.813, "b": 8.704, "c": 4.792}, "sites": [["Cu", "2a", 0, 0, 0], ["Ag", "2c", 0.5, 0, 0.5], ["Au", "4i", 0, 0.3351, 0], ["Au", "4j", 0, 0.1608, 0.5]], "relaxed_in": "r²SCAN", "starting_structure": "a calculated one from the Alexandria database"}, "values": {"filled_shells": {"Cu 3d": {"electrons_per_atom": 9.8, "centre_eV": -2.33, "lower_mark_eV": -3.9, "upper_mark_eV": -1.7}, "Ag 4d": {"electrons_per_atom": 9.8, "centre_eV": -4.76, "lower_mark_eV": -6.4, "upper_mark_eV": -2.9}, "Au 5d": {"electrons_per_atom": 9.8, "centre_eV": -4.36, "lower_mark_eV": -6.3, "upper_mark_eV": -2.4}}, "states_at_the_fermi_level_per_eV_per_atom": 0.28, "mean_states_per_eV_per_atom_in_ranges_from_the_fermi_level": {"−1.5 to 0 eV": 0.27, "−0.3 to 0 eV": 0.27, "0 to 0.3 eV": 0.27, "0 to 1.5 eV": 0.26}, "shares_at_the_fermi_level_percent": {"Au 5d": 18, "Cu 3d": 7, "Ag 4d": 4, "the rest": 71}, "states_at_the_fermi_level_per_eV_per_atom_of_its_element": {"Cu 3d": 0.11, "Ag 4d": 0.059, "Au 5d": 0.076}}, "ground_state": {"method": "r²SCAN", "program": "our DFT code", "energy_above_hull_meV_per_atom": 59, "magnetic_order": "none"}, "notes_on_the_results": {"notes": ["Within 1.5 eV of the Fermi level the density of states, per eV and atom and averaged over about 0.1 eV, is highest (0.32) at the lower end of that range. Within 1.5 eV of the Fermi level it is lowest (0.25) at the upper end of that range.", "The rest of the states lies in shells that aren't named, such as most elements' outer s, or in no orbital, as between the atoms. At the Fermi level it is so large that the named shells are a poor description. Most metals' empty p shells aren't projected on, so their neighbours' counts and shares take in part of that weight."]}, "run_times": {"this_property": ["Our DFT code, r²SCAN single point with density of states (6 atoms, 648 k-points, 3,584-point k-mesh for the density of states): 13 s on 16 vCPUs (AMD EPYC)."]}}